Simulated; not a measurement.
{"property": "binding of a point defect to a dislocation", "host": "GaP", "host_structure": "zinc-blende", "dislocation": "30° Shockley partial", "burgers_vector": "1/6⟨112⟩, 2.23 Å long", "line": "⟨110⟩", "glide_plane": "{111}", "core": "Ga core", "form": "glide set, with its core atoms paired along the line", "defect": "N in place of P", "series": ["Substitutes for P, and its vacancy, at the 30° Shockley partial (Ga core) in GaP, by defect", "N in place of P at the dislocations of GaP, by dislocation"], "definition": "The defect's energy in the perfect crystal less that at its best place found at the core, each over the same cell without it, so that a positive value means attraction. The defect is defined by the atoms added and removed, and may take any shape. The main value has the Fermi level at the middle of each method's own gap, and on each side the charge that HSE06 makes stable there, among those found. The cores' own bands keep their filling.", "cell": "A periodic cell of 576 atoms, 15.4 Å long along the line, has two straight dislocations of opposite sign, joined by a ribbon of intrinsic stacking fault. Each lies 19 Å from the nearest other, and the cell was strained to cancel its mean stress, except along the line. The two cores are chemically unlike, and can carry opposite charges, which shifts each one's electrostatic potential. One dislocation takes the defect.", "method": "Plane-wave PAW DFT in our DFT code, at 0 K, with no vibrations or spin–orbit coupling. Every run has a cutoff of 330 eV (the middle of its fade, and below the program's default for many elements) and Gaussian smearing of 0.01 eV. r²SCAN relaxed the structures, at its own lattice. The values in HSE06 and a dielectric-dependent r²SCAN hybrid (10.7% exact exchange, which is 1/ε∞ in r²SCAN) are single points on those. Each supercell's energy follows our DFT code's search for lower electronic states, magnetic ones included. The reference is a perfect supercell of 576 atoms with the same length along the line. Forces are under 0.02 eV/Å, at the k-point (¼, ¼, ¼). Charged cells have Kumagai and Oba's correction, with r²SCAN's static permittivity (a mean of 11.4), and the two cells are aligned by the potential at the atoms farthest from the cores. A charge counts only where our own test finds its carriers bound to the defect, and not spread through the cell or along a core. A carrier that only a hybrid's own relaxation would trap is missed.", "search": "At the core the learned potential PET-MAD made 68 relaxations, from unlike sites and from random leaps. At each charge of the main search another learned potential relaxed 48 starts. DFT relaxed 23 structures: the lowest of those and some sites picked for their strain or bonding, and at other charges its own lowest and some with a bond opened. The perfect crystal was searched likewise, with 5 in DFT.", "known_errors": "This kind of calculation missed its small check against measurements. In Si, r²SCAN binds neutral O 44% and neutral B 90% more strongly than measured, and neutral Au 53% more weakly, though measurements average over sites. A weaker check of sites, mostly against images of nitride alloys, passed with 9 of 10: in eight cases in GaN, AlN and diamond (four from one experiment) r²SCAN puts the solute on the observed side of the core, as its size alone would, and in GaN it picks the dislocation that gathers more Al, but not the one that gathers more Mg. Binding energies in other hosts, and the charge levels, are unchecked. In 15 repeats, a cell with 1.8 times the atoms changed r²SCAN's binding by 0.025 eV (3%) on average, and by up to 0.08 eV (20%) for a charged dopant in GaAs. In 5, a longer line changed it by 0.016 eV (1%) on average. In 29 random cases, two searches from different seeds, one twice as wide and neither with exchanges of atoms, gave main values within 0.05 eV in 25. For a vacancy and an interstitial in SiC they differed by 0.6 and 0.7 eV (19 and 66%). In 6 cases the energy at some charge differed by over 0.1 eV, so the other charges and the levels are less sure. On 67 bindings in 14 semiconductors, r²SCAN in VASP differed by 0.024 eV (2%) on average, and at most by 0.18 eV (43%), for Cu in InP. That leaves out five in which VASP ended in another spin state, and those in which it gave no value. In 58 tests of r²SCAN, PBEsol and RPBE on small cells, these settings gave forces within 0.5% of those at 600 eV with the default cores.", "charge": {"at_the_core": 0, "in_the_perfect_crystal": 0}, "binding_energy_eV": {"r²SCAN": 0.41, "HSE06": 0.43, "dielectric-dependent r²SCAN hybrid": 0.43}, "agreement": "All find attraction. They span 0.02 eV, or 5% of their mean size.", "by_charge": {"+2": {"r²SCAN at the core": "4 Ga at 1.93–2.08 Å, 0.0 μB, but not stable while the clean core is neutral, so the core itself may hold these carriers", "r²SCAN in the perfect crystal": "leaves holes in a band"}, "+1": {"r²SCAN at the core": "4 Ga at 1.99–2.06 Å, 1.0 μB, but not stable while the clean core is neutral, so the core itself may hold these carriers", "r²SCAN in the perfect crystal": "not calculated"}, "0": {"r²SCAN at the core": "4 Ga at 2.00–2.06 Å, 0.0 μB", "r²SCAN in the perfect crystal": "4 Ga at 2.05–2.06 Å, 0.0 μB", "binding_eV": {"r²SCAN": 0.41, "HSE06": 0.43}}, "−1": {"r²SCAN at the core": "not calculated", "r²SCAN in the perfect crystal": "4 Ga at 2.04–2.05 Å, 1.0 μB"}, "−2": {"r²SCAN at the core": "changes the other dislocation's bonds, probably by passing carriers to it", "r²SCAN in the perfect crystal": "4 Ga at 2.04–2.05 Å, 0.0 μB, and metastable, as freeing carriers to a band gains 0.22 eV"}}, "charge_levels": {"about": "Transitions between the charges that count, in eV above the perfect crystal's valence edge, so with no shallow, hydrogen-like ones. HSE06 has only the charges that r²SCAN makes stable, or nearly so, in or near its gap, at the core or in the crystal. The core's are given only within the window in which the clean core stays neutral, as judged by the clean array's bands and by opening a bond to trap two carriers.", "r²SCAN": {"crystal's_gap": 1.85, "in_the_perfect_crystal": "none found", "window": [0.42, 1.47], "at_the_core": "none found", "binding_eV_with_the_Fermi_level_at_the_window's_ends": [0.46, 0.41]}, "HSE06": {"crystal's_gap": 2.23, "in_the_perfect_crystal": "none found", "window": [0.71, 1.96], "at_the_core": "none found", "binding_eV_with_the_Fermi_level_at_the_window's_ends": [0.48, 0.43]}}, "by_place": {"about": "r²SCAN's binding at each unlike place that it relaxed, with the charge 0 there and in the perfect crystal.", "columns": ["x from the core's middle (Å)", "y", "the clean site's volume (% over the crystal's)", "nearest atoms", "binding (eV)"], "rows": [[0.1, 3.1, -0.7, "4 Ga at 2.00–2.06 Å", 0.41], [0.1, 3.0, -0.3, "4 Ga at 2.00–2.07 Å", 0.38], [-1.0, 6.1, -2.5, "4 Ga at 2.03–2.05 Å", 0.34], [-2.0, -0.2, -0.6, "4 Ga at 2.03–2.04 Å", 0.28], [2.2, -0.3, 0.2, "4 Ga at 2.04–2.06 Å", 0.2], [8.5, -9.8, 0.0, "4 Ga at 2.05–2.06 Å", -0.01, "between the dislocations"], [2.0, -0.2, 8.5, "4 Ga at 2.04–2.13 Å", -0.34], [-0.5, -3.4, 4.5, "4 Ga at 2.01–2.19 Å", -0.56]]}, "structures_in_r²SCAN": {"about": "Of the main states. Atoms are given in Å from the guest, with z along the line, and at the core y normal to {111}. The crystal's nearest neighbours are 2.36 Å apart. A Löwdin charge depends on its basis, and suits only a comparison of the two places.", "clean_core": {"period_ang": 7.71, "in_7.71_ang_of_line": {"rings_of_3_4_5_or_7_atoms": {"5": 3}, "atoms_without_their_four_usual_neighbours": {"Ga bonded to 1 Ga and 3 P": 2}}, "shortest_and_longest_bonds_ang": {"Ga–P": [2.32, 2.46], "Ga–Ga": [2.48, 2.48]}, "least_and_greatest_bond_angle_deg": [88, 128]}, "at_the_core": {"ang_from_the_core's_middle": 3.1, "side": "the extra half-plane's (compressed)", "clean_site's_Voronoi_volume_percent_over_the_crystal's": -0.7, "clean_site's_neighbours": {"Ga": 4}, "electron's_potential_energy_at_the_clean_site_over_the_far_atoms'_eV": 0.42, "nearest_atoms": "4 Ga at 2.00–2.06 Å", "ang_off_its_site": 0.06, "host_atoms_that_moved_over_0.3_bonds": 0, "Lowdin_charge_e": -0.73, "moment_added_to_the_cell_muB": 0.0, "atoms": ["N 0.00 0.00 0.00", "Ga -0.92 0.56 -1.69", "Ga 1.92 0.59 -0.17", "Ga -0.94 0.69 1.69", "Ga -0.01 -1.99 0.53", "P 3.20 -0.18 1.66", "P -3.17 -0.17 -1.76", "P -1.06 2.95 -1.93", "P 2.19 2.96 -0.17", "P -1.07 3.03 1.84", "P 1.86 -3.21 -0.44", "P 0.02 0.00 3.74", "P -3.15 -0.17 2.01", "Ga 0.06 -2.23 3.03", "P -2.00 -3.24 0.21", "P 0.03 -0.08 -3.82", "P 3.19 -0.14 -2.11"]}, "in_the_perfect_crystal": {"nearest_atoms": "4 Ga at 2.05–2.06 Å", "ang_off_its_site": 0.0, "host_atoms_that_moved_over_0.3_bonds": 0, "Lowdin_charge_e": -0.72, "moment_added_to_the_cell_muB": 0.0, "relaxation_volume_from_the_cell's_pressure_ang3": -21.8, "atoms": ["N 0.00 0.00 0.00", "Ga 1.94 0.68 0.00", "Ga 0.00 -2.05 0.00", "Ga -0.97 0.68 1.68", "Ga -0.97 0.68 -1.68", "P 1.09 -3.07 -1.89", "P 1.09 -3.07 1.89", "P 3.26 0.00 1.89", "P 3.26 0.00 -1.89", "P -3.26 0.00 1.88", "P -3.26 0.00 -1.88", "P -1.08 3.07 1.88", "P -1.08 3.07 -1.88", "P -2.17 -3.07 0.00", "P 2.17 3.07 0.00", "P 0.00 0.00 3.78", "P 0.00 0.00 -3.78"]}}, "run_times": ["r²SCAN relaxation of the host alone in the dipole's cell, with a search for lower electronic states, in our DFT code (576 atoms): 46 s on one H200.", "a search of a defect's sites and shapes, with the learned potential PET-MAD, 2 runs (576 atoms): 249 to 265 s each on 16 vCPUs (AMD EPYC).", "r²SCAN relaxation of the defect in the dipole's cell, with a search for lower electronic states, in our DFT code, 23 runs (576 atoms): 43 to 249 s each on one H100.", "relaxations with a learned potential, and not DFT, 8 runs (576 atoms): 5 to 11 s each on one shared H100.", "r²SCAN relaxation of the host after the guest has left, in the dipole's cell, with a search for lower electronic states, in our DFT code (576 atoms): 53 s on one H100.", "HSE06 single point of the defect in the dipole's cell, with a search for lower electronic states, in our DFT code, 3 runs (576 atoms): 90 to 92 s each on one H100.", "HSE06 single point of the host alone in the dipole's cell, with a search for lower electronic states, in our DFT code (576 atoms): 86 s on one H100.", "r²SCAN relaxation of carriers that the clean core traps, in the dipole's cell, with a search for lower electronic states, in our DFT code, 2 runs (576 atoms): 43 to 76 s each on one H100.", "HSE06 single point of carriers that the clean core traps, in the dipole's cell, with a search for lower electronic states, in our DFT code (576 atoms): 87 s on one H100.", "dielectric-dependent r²SCAN hybrid single point of the defect in the dipole's cell, with a search for lower electronic states, in our DFT code (576 atoms): 121 s on one H100.", "dielectric-dependent r²SCAN hybrid single point of the host alone in the dipole's cell, with a search for lower electronic states, in our DFT code (576 atoms): 116 s on one H200.", "r²SCAN relaxation of the host alone in the perfect supercell, with a search for lower electronic states, in our DFT code (576 atoms): 35 s on one H200.", "r²SCAN relaxation of the defect in the perfect supercell, with a search for lower electronic states, in our DFT code, 5 runs (576 atoms): 45 to 160 s each on one H100.", "HSE06 single point of the defect in the perfect supercell, with a search for lower electronic states, in our DFT code, 3 runs (576 atoms): 93 to 228 s each on one H100.", "HSE06 single point of the host alone in the perfect supercell, with a search for lower electronic states, in our DFT code (576 atoms): 79 s on one H200.", "dielectric-dependent r²SCAN hybrid single point of the defect in the perfect supercell, with a search for lower electronic states, in our DFT code (576 atoms): 127 s on one H100.", "dielectric-dependent r²SCAN hybrid single point of the host alone in the perfect supercell, with a search for lower electronic states, in our DFT code (576 atoms): 112 s on one H200."]}